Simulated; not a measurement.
{"formula": "MgTiIrAl", "space_group": "F-43m", "property": "surface energy and band edges", "of": {"face": "(1 1 1)", "terminations": ["Mg, with Al at 0.90 Å beneath it as cut", "Ti, with Ir at 0.90 Å beneath it as cut"]}, "method": {"name": "r²SCAN on a slab, with HSE06 for the band edges that are marked so", "program": "dft", "known_error": "We haven't tested such a face's values against measurement."}, "notes": ["The surface stress is rough: in our test on one face of a metal, it went from 0.8 to 1.9 N/m with the mesh and the thickness.", "The cut breaks 17.9 Mg–Ir (3.11 Å), 17.9 Mg–Ti (2.69 Å), 17.9 Ti–Al (3.11 Å), 6.0 Ir–Al (2.69 Å), 6.0 Mg–Al (2.69 Å) and 6.0 Ti–Ir (2.69 Å) bonds per nm², for the two new faces together.", "The slab's two sides differ, so its energy and stress are their means, and any pair of numbers is in the order of the terminations.", "The slab is bare and stoichiometric. A learned potential (PET-OMat) chose its cut and starting positions, from which r²SCAN relaxed it, with its middle held. A reconstruction may have been missed.", "The values leave out spin–orbit coupling.", "The remaining notes are on the crystal's structure and ground state.", "In an intermetallic compound, boride, carbide or silicide of a transition metal, the gap in r²SCAN can be too wide as well as too narrow."], "caution": "Some of these results are doubtful; see the notes after them.", "values": {"mean_surface_energy_J_per_m2": 2.0, "ionisation_energy_eV": null, "electron_affinity_eV": null, "mean_tensile_surface_stress_averaged_over_directions_N_per_m": 3.1, "outer_atoms_move_out_from_slab_middle_A": [{"Mg": 0.15}, {"Ti": -0.06}]}, "structure": {"cell": {"a": 6.215}, "sites": [["Mg", "4a", 0, 0, 0], ["Ti", "4c", 0.25, 0.25, 0.25], ["Ir", "4b", 0.5, 0.5, 0.5], ["Al", "4d", 0.75, 0.75, 0.75]], "relaxed_in": "r²SCAN", "starting_structure": "a calculated one from the Open Quantum Materials Database", "slab": {"atoms": 24, "thickness_A": 21.5, "surface_cell": {"a": 4.39, "b": 4.39, "gamma": 120.0}}}, "ground_state": {"method": "r²SCAN", "program": "dft", "energy_above_hull_meV_per_atom": 7, "magnetic_order": "none"}, "notes_on_the_results": {"notes": ["Once relaxed, the slab seems to have an electric field inside, which tilts its levels from one face to the other. So its levels are unreliable, and aren't given as values.", "The slab has no gap, because its faces have states of their own or charge passes between them. Moments or a larger reconstruction could open a gap and lower the energy.", "Another cut of this face gives 1.92 J/m², as the mean of its two sides."]}, "run_times": {"this_property": ["The learned potential PET-OMat, first guess at the structure, which DFT may not use (4 atoms): 13 s on 4 vCPUs (AMD EPYC).", "The learned potential PET-OMat, screening and relaxations of candidate slabs, 3 runs (at most 128 atoms): from 29 s (1 face) to 1.7 min (8 faces) on 16 vCPUs (AMD EPYC), summing to 3.0 min.", "r²SCAN relaxation in a fixed cell, 16 runs (cell with vacuum): from 14 s (16 atoms, 81 k-points, 3 steps) to 2.2 min (56 atoms, 45 k-points, 6 steps) on 16 vCPUs (AMD EPYC), summing to 14 min.", "r²SCAN relaxation in a fixed cell, 2 runs (16 k-points, cell with vacuum): 18 s (16 atoms, 6 steps) and 31 s (20 atoms, 5 steps) on 4 vCPUs (AMD EPYC).", "r²SCAN single point, 21 runs: from 17 s (40 atoms, 15 k-points, cell with vacuum) to 1.9 min (56 atoms, 91 k-points, cell with vacuum) on 16 vCPUs (AMD EPYC), summing to 18 min.", "r²SCAN single point, 15 runs: from 8 s (4 atoms, 175 k-points) to 62 s (4 atoms, 3,510 k-points) on 4 vCPUs (AMD EPYC), summing to 6.8 min.", "HSE06 single point with band energies (4 atoms, 6×6×6 k-mesh, bands at 2 k-points): 11 s on 16 vCPUs (AMD EPYC).", "r²SCAN single point with band energies, 2 runs (4 atoms, bands at 1 k-point): 6 s (6×6×6 k-mesh) and 6 s (5×5×5 k-mesh) on 4 vCPUs (AMD EPYC).", "HSE06 single point, 6 runs (cell with vacuum): from 30 s (16 atoms, 25 k-points) to 3.4 min (40 atoms, 16 k-points) on 16 vCPUs (AMD EPYC), summing to 10 min.", "Together these used 13 vCPU-hours.", "These runs were for 6 cuts of its faces together."]}}